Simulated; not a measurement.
{"formula": "Na4TeO5", "space_group": "P-1", "property": "refractive index and optical absorption", "method": {"name": "r²SCAN by independent particles, moved to HSE06's gap, without excitons, local fields, phonons or spin–orbit coupling", "program": "dft", "known_error": "In our tests on 54 crystals with direct gaps over 1.2 eV, it missed the refractive index measured below the gap by 3% on average, while Abbe numbers were about a quarter too high, and absorption near the edge was often only half the measured."}, "notes": ["If p, d or f levels of Te form a band edge, spin–orbit coupling mixes them, which can brighten a weak or forbidden transition, though not one that parity forbids, and can shrink the spread between polarisations.", "The remaining notes are on the crystal's structure and ground state.", "The gap in r²SCAN is typically 20 to 30% too narrow, by our tests."], "structure": {"cell": {"a": 5.673, "b": 5.7, "c": 8.502, "alpha": 101.64, "beta": 108.89, "gamma": 102.53}, "sites": [["Na", "1a", 0, 0, 0], ["Na", "1g", 0, 0.5, 0.5], ["Na", "2i", 0.1878, 0.4825, 0.9009], ["Na", "2i", 0.1969, 0.0031, 0.4009], ["Na", "2i", 0.3833, 0.5038, 0.3035], ["Te", "2i", 0.4011, 0.9944, 0.7967], ["O", "2i", 0.0659, 0.7771, 0.7603], ["O", "2i", 0.2428, 0.2099, 0.6861], ["O", "2i", 0.2579, 0.7862, 0.1541], ["O", "2i", 0.4096, 0.7752, 0.5979], ["O", "2i", 0.4239, 0.1933, 0.0378]], "relaxed_in": "r²SCAN", "starting_structure": "a measured one from the Crystallography Open Database"}, "values": {"refractive_index_at_long_wavelengths": 1.7, "electronic_permittivity": 2.88, "refractive_index_at_589_nm": 1.73, "refractive_index_at_589_nm_by_polarisation": {"at 35° from b": 1.7, "at 43° from a": 1.73, "at 18° from c": 1.74}, "birefringence_at_long_wavelengths": 0.036, "birefringence_at_589_nm": 0.041, "abbe_number": 36, "onset_of_direct_absorption_at_1_per_μm_eV": 4.44, "onset_above_band_gap_eV": 0.42, "onset_of_direct_absorption_at_10_per_μm_eV": 5.14, "direct_absorption_at_589_nm_per_μm": 0, "efficiency_of_an_ideal_solar_cell_0.5_μm_thick_by_direct_absorption_percent": 0.0}, "ground_state": {"method": "r²SCAN", "program": "dft", "energy_above_hull_meV_per_atom": 0, "magnetic_order": "none"}, "notes_on_the_results": {"notes": ["Every transition is moved up by 1.13 eV, which makes the least direct gap 4.17 eV, as in HSE06. The band gap in HSE06 is 4.02 eV, and without phonons nothing is absorbed between the two.", "The transition across r²SCAN's least direct gap, at Γ, is forbidden or nearly so: its Kane energy 2|p|²/m is under 0.01 eV. The first transition at that point whose mean Kane energy is 1 eV or more lies 0.27 eV higher.", "Some polarisation reaches 1 per μm at 4.32 eV, and at 4.59 eV all of them do, a spread of 0.27 eV. The first polarisation lies at 47° from a and the last at 30° from b, 79° apart.", "Up to 11 eV, the mean ε₂, smoothed, has peaks of 1.5 at 6.4 eV and 5.9 at 10.0 eV.", "The onsets share the error of HSE06's gap. In our tests on crystals other than halides to which it gave 4 to 6 eV, HSE06 missed 14 measured band gaps by 0.4 eV on average, nearly always too narrow, and 28 edges of absorption by as much, either way."]}, "run_times": {"this_property": ["HSE06 single point with band energies (20 atoms, 48 k-points, bands at 5 k-points): 33 s on 16 vCPUs (AMD EPYC).", "r²SCAN single point with independent-particle optics, 2 runs (20 atoms, 75 k-points): 11 s (1 k-point for the optics, 31 empty bands) and 2.4 min (55 empty bands) on 16 vCPUs (AMD EPYC).", "Together these used 50 vCPU-minutes."]}}